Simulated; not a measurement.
{"formula": "CdZnTe2", "space_group": "I-42d", "property": "point defect", "of": {"defect": "Zn vacancy"}, "method": {"name": "r²SCAN+rVV10 supercell at one k-point, searched from several starting structures in PBEsol, corrected for its size, and set against HSE06's band edges", "program": "VASP 6.6.1, with our DFT code for the band edges and the permittivity, and pydefect 0.10.1 for the correction", "known_error": "This sort of defect wasn't checked systematically, but donors' levels deeper than 0.1 eV were 0.4 eV from measured ones on average, and anion vacancies' 0.6 eV; formation energies were 0.5 eV off for Schottky and Frenkel pairs, nearly all in halides, and a like calculation of neutral oxygen vacancies was 0.8 eV off."}, "notes": ["Charges from +4 to −2 were calculated, in a supercell of 48 atoms whose images lie 11.8 Å apart. There, at one mean-value k-point, away from Γ, VASP relaxed 27 defect structures with PBEsol, and then, with r²SCAN+rVV10, the best at each charge that the defect held. A relaxation stops, often at its first step in the second functional, once it is predicted to gain under 4 meV more in the first or 8 meV in the second, and that gain is counted. One that runs out of steps may have up to 50 meV left. The size correction (after Kumagai and Oba) uses a static permittivity of 10.4 to 10.6 by axis.", "At a charge of 0 or above, the vacancy's holes can bond the anions around it in many ways. So further starting structures brought those anions together, or moved one towards the empty site. The most promising new structures, if any, were also relaxed in r²SCAN+rVV10, and count where it finds them clearly lower. A still lower one isn't ruled out.", "The remaining notes are on the crystal's structure and ground state.", "The gap in r²SCAN+rVV10 is typically 20 to 30% too narrow, by our tests.", "With spin–orbit coupling a gap in r²SCAN+rVV10 is usually too narrow, so it needn't be nearer the real one than the gap without."], "caution": "Some of these results are doubtful; see the notes after them.", "values": {"host_band_gap_eV": 1.88, "stable_charges": [0, -1, -2], "transition_levels": [{"charges": "0/-1", "above_valence_band_eV": 0.25, "below_conduction_band_eV": 1.63}, {"charges": "-1/-2", "above_valence_band_eV": 0.45, "below_conduction_band_eV": 1.43}], "formation_energy_with_fermi_level_at_valence_band_top_eV": {"+4": 2.73, "+3": 2.21, "+2": 2.1, "+1": 1.92, "0": 1.86, "-1": 2.12, "-2": 2.56}, "formation_energy_with_fermi_level_in_mid_gap_eV": 0.68, "growth_for_these_energies": {"favours_the_defect": "most", "chemical_potentials_from_elements_at_0_K_eV": {"Zn": -1.07}, "in_equilibrium_with": ["elemental Te", "solid ZnTe from the Materials Project"]}, "opposite_growth": {"chemical_potentials_from_elements_at_0_K_eV": {"Zn": -0.04}, "in_equilibrium_with": ["elemental Cd", "solid CdTe from the Materials Project", "solid ZnTe from the Materials Project"], "adds_to_formation_energy_eV": 1.03}, "unpaired_electrons": {"0": 0, "-1": 1, "-2": 0}}, "structure": {"cell": {"a": 6.321, "c": 12.476}, "sites": [["Cd", "4a", 0, 0, 0], ["Zn", "4b", 0, 0, 0.5], ["Te", "8d", 0.2745, 0.25, 0.125]], "relaxed_in": "r²SCAN+rVV10", "starting_structure": "a calculated one from the Materials Project"}, "ground_state": {"method": "r²SCAN+rVV10", "program": "our DFT code", "energy_above_hull_meV_per_atom": 4, "magnetic_order": "none"}, "notes_on_the_results": {"notes": ["Aligned by the mean electrostatic potential, HSE06's valence-band top lies 0.24 eV below r²SCAN+rVV10's, and its conduction-band bottom 0.20 eV above r²SCAN+rVV10's, whose gap is 1.44 eV with the supercell's settings. These values leave out spin–orbit coupling, which narrows the ground state's gap by 0.26 eV. Unless it is said below, a deep level stays put while those edges move, so its depth changes by that edge's shift.", "No positive state was found to be stable in the gap (though the crossing (+1/0) lies only 0.06 eV inside the valence band). At a charge of −1 the hole has a wide orbital made of the band's own states, so that hole's energy is counted from the valence-band top, and moves with it from r²SCAN to HSE06.", "At a charge of −2, its 4 nearest Te (at first 2.64 Å away) move about 0.2 Å inwards. At a charge of −1, with one unpaired electron and 31% of the atoms' spin on two Te, its 4 nearest Te (at first 2.64 Å away) move about 0.2 Å inwards. At a charge of 0, its 4 nearest Te (at first 2.64 Å away) move by 0.1 to 0.6 Å inwards, and two Te have formed a bond of 2.84 Å.", "At a charge of +2 it or the atoms near it can rearrange, but the best such structure that was found misses being stable by 0.24 eV where it comes nearest: one Te atom nearby moves 3.2 Å, into the empty site, and then has 3 Te at 2.91 to 2.93 Å.", "These energies put the crystal 4 meV per atom above its competing phases of other formulas, which is within the functional's error, so it is taken as level with them, which narrows the chemical potentials' range or fixes them.", "The following capture's numbers are only for information, and aren't settled, since a carrier has a wide orbital, which so small a cell confines. At a charge of −1 the defect can capture an electron from the conduction-band bottom, which frees 1.43 eV. The atoms then move, by 1.3 amu^½ Å in mass-weighted distance, and give 0.08 eV to phonons, so the emission peaks at 1.35 eV. Of that relaxation, 0.06 eV is the correction for the cell's size, mostly for the ions' polarisation beyond it. The motion and its forces are only those within the cell. They relax too little within the cell for the phonons' energy to be told from noise, but by a classical estimate the band is 0.15 eV wide at half its height at 300 K. As it came, that energy is 18 meV, for a Huang–Rhys factor of 4.7, which is only for information. The two states' parabolas cross 5.5 eV up, which is the classical barrier to capture without light. Any error in HSE06's gap passes into these energies.", "With the Fermi level less than 0.60 eV below the conduction-band bottom its energy is below zero, so it would form until it had pushed the Fermi level back.", "At a charge of +1, where it isn't stable, the last carriers may be the band's own, which only so small a cell holds near the defect. The size correction reaches 2.0 eV, so the energy at a charge of +4 is less sure. The charge −1 is stable by only 0.10 eV, which is within this method's error, so it may not be stable at all. Only the nearest neighbours are listed, so longer bonds may be left out."]}, "run_times": {"this_property": ["Our DFT code, r²SCAN single point, 2 runs (8 atoms): 7 s (36 k-points) and 10 s (147 k-points) on 4 vCPUs (AMD EPYC).", "Our DFT code, r²SCAN single point with band energies, 3 runs (8 atoms): from 8 s (36 k-points, bands at 3 k-points) to 14 s (36 k-points, bands at 39 k-points) on 4 vCPUs, summing to 34 s.", "Our DFT code, HSE06 single point (8 atoms, 75 k-points): 38 s on 16 vCPUs (AMD EPYC).", "Our DFT code, r²SCAN DFPT Γ-point phonons, permittivity and Born charges with their ground state (8 atoms, 5×5×5 k-mesh, 7×7×7 k-mesh for the density and further k-points of its own for the field's response): 1.8 min on 16 vCPUs (AMD EPYC).", "pydefect, finite-size charge corrections, 29 runs: 2 to 3 s each on 4 vCPUs, summing to 60 s.", "Its runs, timed or not, include those on the perfect crystal, and any on an element, but not those behind its hull of competing phases."]}}